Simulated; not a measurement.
{"conductor": "Re (hcp)", "boundary": "(11-25)[1-100] symmetric tilt boundary", "disorientation_deg": 66, "series": ["The resistance of grain boundaries in Re (hcp): symmetric tilt about [1-100]", "The resistance of the (11-25)[1-100] symmetric tilt boundary in hcp conductors"], "method": "Landauer transmission at zero bias between two semi-infinite perfect crystals, from plane-wave PAW DFT in our DFT code, in r²SCAN, PBEsol, LAK (the meta-GGA of Lebeda, Aschebrock and Kümmel) and PBEsol+SOC (with spin–orbit coupling), all on one structure. The junction's potential comes from a slab of 128 atoms, with about 15 Å or more of each crystal, k-points that span 38 Å or more, a Gaussian smearing of 0.1 eV and no search for lower electronic states. Each crystal's potential comes from a bulk run of its own. The plane waves fade out smoothly around 420 eV in r²SCAN, 330 eV in PBEsol, 570 eV in LAK and 330 eV in PBEsol+SOC. The conductance per area, G, is averaged over the electrons' energies at 300 K, with the atoms at rest, and is summed over 529 inequivalent k-points in r²SCAN, which the program refined. With G₁ and G₂ the perfect crystals' ballistic conductances, the specific resistance is 1/G − (1/G₁ + 1/G₂)/2, a formula that takes the arriving electrons' directions to be randomised. 1 fΩ m² is 10⁻¹⁵ Ω m². In r²SCAN, PBEsol, LAK and PBEsol+SOC we left out the program's second self-consistent run, at 300 K and on refined k-points.", "structure_found_by": "The clean boundary is flat, ordered and at 0 K. 1,161 trials on interatomic potentials, ranked by the learned potential PET-MAD, proposed its forms. r²SCAN relaxed the best in a periodic bicrystal, whose boundaries are about 12 Å apart, and this is the lowest that ended soundly, or the simplest that ties with it. It was then set between two perfect crystals at r²SCAN's lattice, which were held at the offset of that bicrystal's grains, and r²SCAN relaxed the 18 Å between them again, in a slab with about 7 Å or more of each.", "tests": "On 15 ordered grain boundaries in 11 conductors, 25 Å of each crystal in the slab changed the resistance by at most 0.5%. Relaxing a region about 10 Å thicker around each of those boundaries changed its resistance by at most 2%. As a second code, SIESTA with TBtrans repeated 200 of our smaller ordered boundaries in PBEsol, on the same structures and by the same formula. Of those, 95 had a guest, and 183 were drawn at random. It gave no result on 2 more. Our DFT code's whole resistance differed from SIESTA's by a median 1.3%, and by at most 20%.", "lab_check": "This method missed its lab check. As a share of what measured polycrystals show for each boundary crossed, which is itself uncertain by up to twofold, the median resistance of clean coincidence boundaries was about 90% in Al, 20% in Cu and 20% in Ni. Against less certain measurements it was about 50% in Au and 80% in Mo. Aluminium's coherent twin resisted 9 times as much as in its one measurement, in each of two programs. Earlier studies by this method missed too, as real boundaries in bulk metals resisted more than the calculated ones.", "doubts": ["Some of these results are doubtful; see the notes after them."], "results": {"r²SCAN": {"specific_resistance_fOhm_m2": 1.0, "conductance_per_fOhm_m2": 0.5785, "perfect_crystal's_ballistic_conductance_per_fOhm_m2": 1.38, "percent_of_channels_reflected": 58.1, "program's_estimate_of_the_k_sum's_error_in_the_conductance_percent": 0.7}, "PBEsol": {"specific_resistance_fOhm_m2": 0.967, "conductance_per_fOhm_m2": 0.596, "perfect_crystal's_ballistic_conductance_per_fOhm_m2": 1.41, "percent_of_channels_reflected": 57.6, "program's_estimate_of_the_k_sum's_error_in_the_conductance_percent": 0.7}, "LAK": {"specific_resistance_fOhm_m2": 1.07, "conductance_per_fOhm_m2": 0.5446, "perfect_crystal's_ballistic_conductance_per_fOhm_m2": 1.31, "percent_of_channels_reflected": 58.5, "program's_estimate_of_the_k_sum's_error_in_the_conductance_percent": 0.7}, "PBEsol+SOC": {"specific_resistance_fOhm_m2": 1.36, "conductance_per_fOhm_m2": 0.4258, "perfect_crystal's_ballistic_conductance_per_fOhm_m2": 1.01, "percent_of_channels_reflected": 57.7, "program's_estimate_of_the_k_sum's_error_in_the_conductance_percent": 0.8}}, "range_across_methods_as_percent_of_their_mean": 35.3, "resistivity_that_one_such_boundary_across_a_line_every_10_nm_would_add_uOhm_cm": {"r²SCAN": 10.0, "PBEsol": 9.67, "LAK": 10.7, "PBEsol+SOC": 13.6}, "copper_calculated_likewise": {"boundary": "Σ5 (210)[001] symmetric tilt boundary", "specific_resistance_fOhm_m2": {"r²SCAN": 0.142, "PBEsol": 0.14, "LAK": 0.146}, "this_boundary's_over_that": {"r²SCAN": 7.0, "PBEsol": 6.9, "LAK": 7.3}}, "the_boundary": {"about": "In r²SCAN, for the clean boundary in the periodic bicrystal. A bond joins atoms within 3.32 Å. An atom is disturbed if its neighbours lie, as a root mean square, over a tenth of the shortest bond from their places in either grain.", "lattice_constants_A": [2.758, 2.758, 4.462], "energy_J_m2": 1.835, "excess_volume_A3_per_A2": 0.22, "repeat's_area_A2": 39.2, "the_boundary's_plane_is": "a glide plane", "disturbed_atoms_per_nm2": 35.7, "net_bonds_missing_per_nm2": 17.8, "shortest_distances_A": {"bicrystal": {"Re–Re": 2.49}, "bulk": {"Re–Re": 2.74}}}, "its_electrons": {"method": "r²SCAN", "percent_reflected_at_0.15_eV_below_the_Fermi_level_at_it_and_0.15_eV_above": [58, 58, 60], "least_and_most_Bader_charge_e": {"between_the_crystals": {"Re": [-0.11, 0.05]}, "in_the_lower_crystal": {"Re": 0.0}}}, "structure": {"repeat_in_the_plane_A": [[4.7775, 0.0, 0.0], [-2.3887, 8.2134, 0.0]], "lower_crystal": {"fills_the_heights_below_A": 3.109, "vectors_A": [[4.7775, 0.0, 0.0], [2.3887, 8.2134, 0.0], [2.3887, 1.1579, 0.7492]], "atoms_A": [["Re", -1.393, 7.924, 5.919], ["Re", 0.199, 9.136, 4.046]]}, "atoms_between_A": [["Re", -2.177, 7.989, 3.272], ["Re", 0.984, 4.448, 3.669], ["Re", 2.597, 0.907, 4.066], ["Re", -1.393, 5.579, 4.465], ["Re", 0.197, 2.081, 4.808], ["Re", 1.001, 6.774, 5.153], ["Re", 2.58, 3.235, 5.528], ["Re", -1.4, 7.942, 5.889], ["Re", 0.216, 4.396, 6.308], ["Re", 3.374, 0.853, 6.715], ["Re", 2.572, 5.544, 7.057], ["Re", 0.996, 2.007, 7.47], ["Re", 0.198, 6.719, 7.732], ["Re", 3.385, 3.233, 8.087], ["Re", -2.193, 7.863, 8.519], ["Re", 0.999, 4.286, 9.027], ["Re", 2.628, 0.893, 9.347], ["Re", -1.332, 5.45, 9.659], ["Re", 0.122, 2.021, 10.048], ["Re", 0.97, 6.674, 10.294], ["Re", 2.63, 3.164, 10.763], ["Re", -1.262, 7.754, 10.974], ["Re", 0.058, 4.222, 11.892], ["Re", 2.446, 5.721, 12.077], ["Re", 1.252, 1.614, 12.347], ["Re", 3.641, 0.116, 12.531], ["Re", 2.321, 3.648, 13.45], ["Re", -0.954, 7.27, 13.661], ["Re", -0.224, 2.568, 14.13], ["Re", 1.317, 6.127, 14.375], ["Re", 2.251, 1.343, 14.765], ["Re", -0.955, 5.0, 15.077], ["Re", 4.583, 0.179, 15.397], ["Re", 1.391, 3.756, 15.904], ["Re", -0.198, 7.34, 16.336], ["Re", 3.781, 2.612, 16.692], ["Re", 2.19, 6.114, 16.954], ["Re", 1.377, 1.437, 17.366], ["Re", -0.209, 4.959, 17.709], ["Re", 3.8, 0.29, 18.116], ["Re", 2.183, 3.835, 18.535], ["Re", -1.003, 7.342, 18.895], ["Re", -0.194, 2.667, 19.27], ["Re", 1.391, 6.188, 19.616], ["Re", 2.19, 1.472, 19.958], ["Re", -0.986, 5.014, 20.358], ["Re", 4.567, 0.342, 20.755], ["Re", 1.406, 3.882, 21.152]], "upper_crystal": {"fills_the_heights_above_A": 21.315, "vectors_A": [[-4.7775, 0.0, 0.0], [-2.3887, -8.2134, 0.0], [-2.3887, -1.1579, 0.7492]], "atoms_A": [["Re", 3.782, 0.289, 18.13], ["Re", 2.19, -0.923, 16.257]]}}, "notes_on_the_results": {"doubts": ["In the transmission's longer slab r²SCAN leaves a force of 0.19 eV/Å on a relaxed atom."]}, "run_times": ["r²SCAN relaxation between two leads, in our DFT code (86 atoms): 176 s on 32 vCPUs (Intel Xeon).", "r²SCAN transmission in our DFT code (128 atoms): 1,926 s on 32 vCPUs (Intel Xeon).", "PBEsol transmission in our DFT code (128 atoms): 1,487 s on 32 vCPUs (AMD EPYC 9755).", "LAK transmission in our DFT code (128 atoms): 3,262 s on 32 vCPUs (Intel Xeon).", "PBEsol+SOC transmission in our DFT code (128 atoms): 689 s on one H100."]}